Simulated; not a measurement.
{"formula": "BaCa2MgSi2O8", "space_group": "P-3", "property": "point defect", "of": {"defect": "Ca vacancy"}, "method": {"name": "r²SCAN supercell at one k-point, searched from several starting structures in PBEsol, corrected for its size, and set against HSE06's band edges", "program": "VASP 6.6.1, with our DFT code for the band edges and the permittivity, and pydefect 0.10.1 for the correction", "known_error": "This sort of defect wasn't checked systematically, but donors' levels deeper than 0.1 eV were 0.4 eV from measured ones on average, and anion vacancies' 0.6 eV, and localised holes were up to 0.8 eV too deep; formation energies were 0.5 eV off for Schottky and Frenkel pairs, nearly all in halides, and a like calculation of neutral oxygen vacancies was 0.8 eV off."}, "notes": ["Charges from +2 to −2 were calculated, in a supercell of 112 atoms whose images lie 10.9 Å apart. There, at one mean-value k-point, away from Γ, VASP relaxed 39 defect structures with PBEsol, and then, with r²SCAN, the best at each charge that the defect held. A relaxation stops, often at its first step in the second functional, once it is predicted to gain under 4 meV more in the first or 8 meV in the second, and that gain is counted. One that runs out of steps may have up to 50 meV left. The size correction (after Kumagai and Oba) uses a static permittivity of 10.2 to 13.8 by axis.", "At a charge of 0 or above, the vacancy's holes can bond the anions around it in many ways. So further starting structures brought those anions together, or moved one towards the empty site. The most promising new structures, if any, were also relaxed in r²SCAN, and count where it finds them clearly lower. A still lower one isn't ruled out.", "The remaining notes are on the crystal's structure and ground state.", "The gap in r²SCAN is typically 20 to 30% too narrow, by our tests."], "caution": "Some of these results are doubtful; see the notes after them.", "structure": {"cell": {"a": 5.425, "c": 6.8}, "sites": [["Ba", "1a", 0, 0, 0], ["Ca", "2d", "1/3", "2/3", 0.3407], ["Mg", "1b", 0, 0, 0.5], ["Si", "2d", "1/3", "2/3", 0.7727], ["O", "2d", "1/3", "2/3", 0.0085], ["O", "6g", 0.1163, 0.3544, 0.6752]], "relaxed_in": "r²SCAN", "starting_structure": "a measured one from the Crystallography Open Database"}, "values": {"host_band_gap_eV": 6.93, "stable_charges": [2, 0, -1, -2], "transition_levels": [{"charges": "+2/0", "above_valence_band_eV": 0.34, "below_conduction_band_eV": 6.6}, {"charges": "0/-1", "above_valence_band_eV": null, "below_conduction_band_eV": null}, {"charges": "-1/-2", "above_valence_band_eV": 2.0, "below_conduction_band_eV": 4.93, "kind": "hole localised at the defect"}], "formation_energy_with_fermi_level_at_valence_band_top_eV": {"+2": 3.52, "+1": 4.47, "0": 4.2, "-1": 4.58, "-2": 6.58}, "formation_energy_with_fermi_level_in_mid_gap_eV": -0.35, "growth_for_these_energies": {"favours_the_defect": "most", "chemical_potentials_from_elements_at_0_K_eV": {"Ca": -5.85}, "in_equilibrium_with": ["O₂ gas at 1000 K and 1 bar", "solid CaMgSiO₄ from the Materials Project", "solid BaCa₂Si₃O₉ from the Materials Project", "solid Ba₂MgSi₂O₇ from the Materials Project"]}, "opposite_growth": {"chemical_potentials_from_elements_at_0_K_eV": {"Ca": -1.56}, "in_equilibrium_with": ["elemental Si", "solid Ca₂SiO₄ from the Materials Project", "solid Ba₃CaSi₂O₈ from Alexandria", "solid MgO from the Materials Project"], "adds_to_formation_energy_eV": 4.29}, "unpaired_electrons": {"+2": 2, "0": 0, "-1": 1, "-2": 0}, "capture_of_a_carrier": {"charge_before": -1, "captures": "electron", "zero_phonon_line_eV": 4.93, "relaxation_energy_eV": 1.58, "mean_phonon_energy_meV": 68, "huang_rhys_factor": null, "classical_barrier_to_nonradiative_capture_eV": 1.78, "emission_peak_if_radiative_eV": 3.35, "emission_width_at_300_K_eV": 0.83}}, "ground_state": {"method": "r²SCAN", "program": "our DFT code", "energy_above_hull_meV_per_atom": 0, "magnetic_order": "none"}, "notes_on_the_results": {"notes": ["Aligned by the mean electrostatic potential, HSE06's valence-band top lies 0.79 eV below r²SCAN's, and its conduction-band bottom 0.15 eV above r²SCAN's, whose gap is 5.99 eV with the supercell's settings. Unless it is said below, a deep level stays put while those edges move, so its depth changes by that edge's shift.", "The level (+2/0) takes more than one electron at once (negative U), and there the charge +1 lies 0.61 eV higher. The level (0/−1) isn't settled, since if the localised hole comes out too deep, it comes out too near the valence band. The crossing (0/−2) doesn't depend on that, and lies 1.19 eV above the valence-band top. At the level (−1/−2) the hole is localised on a single O (one with 3 Ba and 1 Si neighbours). Its energy is taken from the orbital that it empties, in the distorted cell with that orbital filled, since r²SCAN would spread it out, and moves with the valence-band top from r²SCAN to HSE06.", "At a charge of −2, its 7 nearest O (at first 2.26 to 2.73 Å away) move about 0.15 Å outwards. At a charge of 0, one O atom nearby moves 2.0 Å towards the site, and then has 1 Si at 1.63 Å, 1 Mg at 2.22 Å and 2 Ca at 2.44 to 2.47 Å, while one other O atom moves 1.9 Å, and two O have formed a bond of 1.49 Å. At a charge of +2, with two unpaired electrons and 84% of the atoms' spin on four O, one O atom nearby moves 1.4 Å, and then has 1 O at 1.38 Å, while one other O atom moves 0.8 Å towards the site. At a charge of −1 the defect has the localised hole. 68% of its orbital is on one O, with 21% on another O nearby. The first O's bond to Si, of 1.58 Å, lengthens by 0.07 Å, and its 3 bonds to Ba, of 2.96 Å, change by between −0.02 and +0.54 Å. The O moves 0.33 Å relative to those neighbours.", "At a charge of −1 the defect can capture an electron from the conduction-band bottom, which frees 4.93 eV. The atoms then move, by 5.7 amu^½ Å in mass-weighted distance, and give 1.58 eV to phonons, so the emission peaks at 3.35 eV. Of that relaxation, 0.38 eV is the correction for the cell's size, mostly for the ions' polarisation beyond it. The motion and its forces are only those within the cell. By the forces that set off that motion, the phonons' mean energy is 68 meV, and so the Huang–Rhys factor is 23. That makes the band 0.77 eV wide at half its height in the cold, and 0.83 eV at 300 K. The two states' parabolas cross 1.8 eV up, which is the classical barrier to capture without light. Any error in HSE06's gap passes into these energies. Stiff modes rule the phonons' mean energy, and far softer ones the atoms' motion, so that Huang–Rhys factor can't be trusted. In our tests in GaN, this method's emission peaks were 0.15 to 0.9 eV too low.", "By this method a hole also traps itself in the perfect crystal, by 1.03 eV, so no more than the rest of its depth binds it to the defect.", "These numbers aren't settled, and are only for information. Counted from the valence-band top, the runs put the level (0/−1) at 0.39 eV.", "O₂ is taken as no richer than at 1000 K and 1 bar, and all else is at 0 K. With the Fermi level less than 3.64 eV below the conduction-band bottom its energy is below zero, so it would form until it had pushed the Fermi level back.", "The level (+2/0) lies inside r²SCAN's own valence band, and would leave the gap if it moved with that edge to HSE06's. The charge −1 may not be stable, since its hole moves with a band edge that may lie far beyond HSE06's. By this method, the last hole at a charge of +2 is bound hardly more deeply, if at all, than one that traps itself in the perfect crystal, which gains 1.03 eV with its self-interaction avoided. So it may belong or pass to the host, and that charge may not be stable. Each charge's spin was chosen at a k-point that splits degenerate levels, and in PBEsol unless another came close there, so a higher one may be the true one. Only the nearest neighbours are listed, so longer bonds may be left out. HSE06 often makes so wide a gap too narrow, by a few tenths of an eV or, in the widest, by over 2 eV, so levels may lie further from one edge or both than is given, and one just inside the true gap may be missed. The edges' error also passes into the formation energies of charged states, and of those with a shallow or localised carrier.", "The remaining notes are on the crystal's structure and ground state.", "Learned potentials relaxed some other structures of this formula and put them higher, and DFT didn't calculate them, so one may still be lower."]}, "run_times": {"this_property": ["Our DFT code, r²SCAN single point (14 atoms, 72 k-points): 8 s on 4 vCPUs (AMD EPYC).", "Our DFT code, HSE06 single point with band energies (14 atoms, 36 k-points, bands at 1 k-point): 34 s on 16 vCPUs (AMD EPYC).", "Our DFT code, r²SCAN single point with band energies (14 atoms, 135 k-points, bands at 4 k-points): 8 s on 4 vCPUs (AMD EPYC).", "Our DFT code, r²SCAN DFPT Γ-point phonons, permittivity and Born charges with their ground state (14 atoms, 72 k-points, further k-points of its own for the field's response): 18 s on 16 vCPUs (AMD EPYC).", "pydefect, finite-size charge corrections, 42 runs: 2 to 4 s each on 4 vCPUs, summing to 1.7 min.", "Its runs, timed or not, include those on the perfect crystal, and any on an element, but not those behind its hull of competing phases."]}}